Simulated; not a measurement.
{"formula": "Rb2YScTe4", "space_group": "P2/m", "property": "relaxed structure and formation energy", "method": {"name": "r²SCAN+rVV10", "program": "dft"}, "notes": ["A learned potential took the relaxation's first steps, and DFT finished it. No distortion of lower symmetry was looked for, except any that an order of spins or orbitals brings, so the crystal may be unstable against one.", "The values with spin–orbit coupling rest on a further run, with no atom moved. All the others leave it out.", "The hull is built from a list of measured and predicted phases of these elements, in the same method. Most of those were relaxed by a learned potential and then loosely by DFT, which in a few left the potential's cell as it was.", "In our tests the cohesive energies of 22 transition metals missed by 0.4 eV per atom on average, and a compound carries its elements' errors in proportion.", "A label such as Rb1 counts that element's sites, in the structure's order.", "The formation energy is relative to bcc Rb, hcp Y (ferromagnetic in r²SCAN+rVV10, unlike the real metal; the moments lower that metal by about 40 meV per Y atom), hcp Sc (ferromagnetic in r²SCAN+rVV10, unlike the real metal; the moments lower that metal by about 40 meV per Sc atom) and trigonal Te.", "Our list of phases has no other structure of this formula, so none was compared.", "The gap in r²SCAN+rVV10 is typically 20 to 30% too narrow, by our tests.", "With spin–orbit coupling a gap in r²SCAN+rVV10 is usually too narrow, so it needn't be nearer the real one than the gap without."], "structure": {"cell": {"a": 7.622, "b": 4.396, "c": 8.789, "beta": 106.77}, "sites": [["Rb", "1a", 0, 0, 0], ["Rb", "1e", 0.5, 0.5, 0], ["Y", "1f", 0, 0.5, 0.5], ["Sc", "1g", 0.5, 0, 0.5], ["Te", "2m", 0.2433, 0, 0.6993], ["Te", "2n", 0.2786, 0.5, 0.306]], "relaxed_in": "r²SCAN+rVV10", "before_relaxation": {"source": "a calculated one from the Alexandria database", "space_group": "P2/m", "cell": {"a": 7.69, "b": 4.437, "c": 8.894, "beta": 106.71}, "sites": [["Rb", "1a", 0, 0, 0], ["Rb", "1e", 0.5, 0.5, 0], ["Y", "1f", 0, 0.5, 0.5], ["Sc", "1g", 0.5, 0, 0.5], ["Te", "2m", 0.2427, 0, 0.697], ["Te", "2n", 0.2797, 0.5, 0.3084]]}}, "values": {"formation_energy_eV_per_atom": -1.559, "energy_above_hull_meV_per_atom": 8, "cohesive_energy_eV_per_atom": 4.09, "band_gap_eV": 1.31, "gap_is_direct": true, "least_direct_gap_eV": 1.31, "density_g_per_cm3": 4.8, "volume_Å3_per_atom": 35.24, "magnetic_order": "none", "formation_energy_with_spin_orbit_eV_per_atom": -1.552, "band_gap_with_spin_orbit_eV": 1.02, "least_direct_gap_with_spin_orbit_eV": 1.02, "dimensions_of_bonding": 3, "is_polar": false, "nearest_neighbours_Å": {"Sc–Te": 2.98, "Y–Te": 3.08, "Rb–Te": 3.56}, "neighbours": {"Rb1": "6 Te at 3.64 Å [RbTe₆ octahedron, angles 74 to 106°]", "Rb2": "6 Te at 3.56 Å", "Y": "6 Te at 3.08 Å [YTe₆ octahedron, angles 85 to 95°]", "Sc": "6 Te (2 at 2.98 and 4 at 2.99 Å) [ScTe₆ octahedron, angles 85 to 95°]", "Te1": "1 Sc at 2.98 Å, 2 Y at 3.08 Å and 3 Rb (2 at 3.56 and 1 at 3.64 Å)", "Te2": "2 Sc at 2.99 Å, 1 Y at 3.08 Å and 3 Rb (1 at 3.56 and 2 at 3.64 Å)"}, "lowest_mixture_of_other_formulas": [{"formula": "RbScTe2", "space_group": "R-3m", "share_of_atoms": 0.5, "formation_energy_eV_per_atom": -1.474, "structure_is_by_analogy": true}, {"formula": "RbYTe2", "space_group": "R-3m", "share_of_atoms": 0.5, "formation_energy_eV_per_atom": -1.66, "structure_is_by_analogy": true}], "energy_above_that_mixture_meV_per_atom": 8}, "notes_on_the_results": {"notes": ["Through its 6 Te, Y shares edges with 2 Y and 4 Sc. Through its 6 Te, Sc shares edges with 4 Y and 2 Sc. That count leaves out Rb.", "No moments survive from a start with parallel spins.", "The band gap is direct, at Γ."], "on_the_method": {"known_error": "On compounds with a large volume per atom in our tests, it missed measured formation enthalpies by 0.06 eV per atom and volumes by 1.7% on average. Its competing phases and elements may have used any of our builds. Put on one zero, their energies agreed within 0.13 meV per atom in nine of ten, but about one magnetic run in fifty ended in another state."}}, "run_times": {"relaxation_and_ground_state": ["The learned potential PET-MAD, first guess at the structure, which DFT may not use (8 atoms): 16 s on 4 vCPUs (AMD EPYC).", "r²SCAN+rVV10 single point, 2 runs (8 atoms): 10 s (24 k-points) and 19 s (32 k-points, spin-polarised) on 4 vCPUs (Intel Xeon).", "r²SCAN+rVV10 relaxation (8 atoms, 32 k-points, 5 steps): 21 s on 4 vCPUs (Intel Xeon).", "r²SCAN+rVV10 relaxation (8 atoms, 140 k-points, 3 steps): 9 s on 16 vCPUs (AMD EPYC).", "r²SCAN+rVV10 single point with band energies (8 atoms, 36 k-points, bands at 96 k-points): 11 s on 16 vCPUs (Intel Xeon).", "r²SCAN+rVV10 single point with band energies (8 atoms, 36 k-points, bands at 21 k-points): 16 s on 4 vCPUs (Intel Xeon).", "r²SCAN+rVV10+SOC single point with band energies, 2 runs (8 atoms, 24 k-points): 6 s (bands at 11 k-points) and 10 s (with a search for the band edges over many further k-points) on 16 vCPUs.", "Together these used 15 vCPU-minutes."]}}